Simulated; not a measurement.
{"formula": "ZrO1.25S0.75", "space_group": "P2_1/c", "property": "random alloy", "of": {"alloy": "Zr(O1-xSx)2", "x": 0.375}, "method": {"name": "r²SCAN on a special quasirandom cell of 120 atoms, at 0 K and without the entropy of mixing; the gap is HSE06's without spin–orbit coupling, self-consistent on one k-point, plus what a dense mesh adds in the end members, and with degenerate band edges averaged", "program": "The DFT code, and icet 4.0 for the arrangement", "known_error": "In our tests on 150 semiconductors to which it gave 1 to 4 eV, HSE06 missed the measured gap by 0.3 eV on average, and was up to about 1 eV too narrow in ionic ones."}, "notes": ["S is spread evenly over 2 kinds of site, though real atoms may prefer one.", "The formation energy is relative to ω-Zr (lower in r²SCAN than its usual form), O₂ molecules and orthorhombic S₈.", "Our list of phases has no other structure of this formula, so none was compared.", "Coordinates of k are in the reciprocal axes of the conventional cell."], "caution": "Some of these results are doubtful; see the notes after them.", "values": {"band_gap_eV": 2.54, "band_gap_with_spin_orbit_eV": 2.54, "gap_type": null, "bowing_at_this_x_eV": null, "end_members_gaps_in_this_structure_eV": {"ZrO2": 5.21, "ZrS2": 1.46}, "mixing_energy_meV_per_atom": 177.1, "interaction_parameter_eV_per_shared_site": 1.134, "formation_energy_eV_per_atom": -2.815, "density_g_per_cm3": 4.75, "volume_Å3_per_atom": 15.76, "volume_above_vegards_law_percent": 6.9}, "structure": {"cell": {"a": 5.773, "b": 5.622, "c": 5.922, "beta": 99.94}, "sites": [["Zr", "4e", 0.2324, 0.0532, 0.2893], [{"O": 0.625, "S": 0.375}, "4e", 0.0358, 0.7443, 0.56], [{"O": 0.625, "S": 0.375}, "4e", 0.436, 0.1859, 0.6343]], "relaxed_in": "r²SCAN", "starting_structure": "one between the relaxed ZrO2 and ZrS2, both begun in the structure of ZrO2, which is a measured one from the Crystallography Open Database"}, "ground_state": {"method": "r²SCAN", "program": "dft", "energy_above_hull_meV_per_atom": 219}, "notes_on_the_results": {"notes": ["The cell didn't keep the structure that is given, since its atoms moved up to 1.4 Å from their sites, so its values are those of a distorted form.", "The valence top has only 14% of its weight at Γ and the conduction bottom has only 16% of its weight near k = (0.36, 0.29, −0.48), unlike an end member's, so the gap counts as neither direct nor indirect. It may be narrower in a larger cell.", "The bowing has no value, since a band edge is unlike the end members'. Taken as they stand, the gaps would give 7.03 eV.", "That figure is of the gap from Γ to near k = (0.36, 0.29, −0.48), which is 5.54 eV in ZrO2 and 1.94 in ZrS2.", "Among measured and predicted phases the hull is of ZrOS (P2_13) and ZrO2 (P2_1/c), and lies 42 meV per atom below the end members in this structure, from which the mixing energy is taken.", "The structure is the supercell's average, in ZrO2's symmetry, and the atoms lie up to 1.42 Å from its sites. A learned potential took the relaxation's first steps, and DFT finished it."]}, "run_times": {"this_property": ["r²SCAN single point, 7 runs (12 atoms): from 7 s (150 k-points) to 32 s (36 k-points, spin-polarised) on 4 vCPUs, summing to 2.3 min.", "r²SCAN relaxation, 3 runs (12 atoms): from 20 s (3×3×3 k-mesh, 9 steps) to 70 s (72 k-points, 6 steps) on 4 vCPUs, summing to 1.9 min.", "r²SCAN relaxation (120 atoms, 2×2×2 k-mesh, 13 steps): 41 min on 16 vCPUs (AMD EPYC).", "r²SCAN single point with band energies, 3 runs: from 5 s (12 atoms, 72 k-points, bands at 148 k-points) to 2.1 min (120 atoms, 1 k-point, bands at 5 k-points) on 16 vCPUs, summing to 2.4 min.", "r²SCAN single point with band energies, 6 runs (12 atoms): from 6 s (72 k-points, bands at 31 k-points) to 22 s (36 k-points, bands at 49 k-points) on 4 vCPUs, summing to 61 s.", "The learned potential PET-MAD, first guess at the structure, which DFT may not use (12 atoms): 16 s on 4 vCPUs (AMD EPYC).", "The learned potential PET-MAD, relaxations of the shaken end members, with the choice of their supercell (120 atoms): 81 s on 4 vCPUs (AMD EPYC).", "HSE06 single point with band energies, 4 runs (12 atoms, bands at 4 k-points): from 26 s (10 k-points) to 2.7 min (72 k-points) on 16 vCPUs (AMD EPYC), summing to 5.3 min.", "icet and the learned potential PET-MAD, search for a special quasirandom structure, and its relaxation to start DFT from (120 atoms): 3.8 min on 4 vCPUs (AMD EPYC).", "r²SCAN+SOC single point with band energies, 2 runs (12 atoms, 10 k-points, bands at 4 k-points): 39 to 65 s each on 4 vCPUs (AMD EPYC).", "HSE06 single point with unfolded bands (120 atoms, 1 k-point, bands at 4 k-points): 33 min on 16 vCPUs (AMD EPYC).", "Together these used 23 vCPU-hours.", "Its runs, timed or not, include those on its pure end members."]}}